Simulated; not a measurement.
{"formula": "Ba3V4O13", "space_group": "C2/c", "property": "vacancy", "of": {"defect": "O vacancy", "charge": 0}, "method": {"name": "r²SCAN supercell, relaxed in a fixed cell", "program": "dft", "known_error": "In 25 pure metals the vacancy's energy was 0.3 eV from the measured one on average and up to 1.1 eV off, and O's in twelve oxides 0.8 eV and up to 1.9; no alloy or metallic compound was checked, and of magnetic compounds only two oxides, whose O vacancies were 0.3 and 0.9 eV too high."}, "notes": ["Only the neutral defect was calculated, though in a crystal with a gap a charged one may cost less.", "An element's sites are numbered in the order in which the structure lists them.", "The remaining notes are on the crystal's structure and ground state.", "In our tests on thirteen oxides of pentavalent V, the gap in r²SCAN was from 13% narrower than the measured one to 30% wider, and more often wider."], "caution": "Some of these results are doubtful; see the notes after them.", "values": {"formation_energy_with_its_atom_put_in_its_element_eV": null, "element_as": null, "change_of_net_moment_muB": null}, "structure": {"cell": {"a": 15.966, "b": 8.878, "c": 10.243, "beta": 111.6}, "sites": [["Ba", "4e", 0, 0.1001, 0.25], ["Ba", "8f", 0.2028, 0.1713, 0.6899], ["V", "8f", 0.0904, 0.1929, -0.0018], ["V", "8f", 0.1108, 0.4769, 0.3646], ["O", "4e", 0, 0.4228, 0.25], ["O", "8f", 0.0198, 0.1585, 0.5459], ["O", "8f", 0.1107, 0.3933, -0.0063], ["O", "8f", 0.1297, 0.096, 0.8914], ["O", "8f", 0.1438, 0.1379, 0.166], ["O", "8f", 0.162, 0.3188, 0.4357], ["O", "8f", 0.1668, 0.4517, 0.7725]], "relaxed_in": "r²SCAN", "starting_structure": "a measured one from the Crystallography Open Database"}, "ground_state": {"method": "r²SCAN", "program": "dft", "energy_above_hull_meV_per_atom": 2, "magnetic_order": "none"}, "notes_on_the_results": {"notes": ["Its energy isn't settled. Of the 92 atoms over 5.0 Å away, it moves 2 by more than the 0.5 Å that is allowed. The largest such move is O's 0.72 Å, so the supercell may be too small for it, or the crystal unstable. In a supercell of 120 atoms that repeats every 10.2 Å, the calculation gave 3.62 eV for the vacancy on O7, against O₂ molecules. A lone vacancy's energy in this crystal may be very different, so nothing here counts as a value. A learned potential (PET-OMat) gave DFT its first guess."]}, "run_times": {"this_property": ["The learned potential PET-OMat, relaxations of a supercell with a vacancy (119 atoms, 7 defect positions): 9.2 min on 16 vCPUs (Intel Xeon).", "r²SCAN relaxation in a fixed cell, 12 runs (4 k-points): from 80 s (120 atoms, 8 steps) to 4.2 min (119 atoms, spin-polarised, 9 steps) on 16 vCPUs (AMD EPYC), summing to 31 min.", "r²SCAN single point, 20 runs: from 13 s (40 atoms, 3×3×3 k-mesh) to 5.2 min (119 atoms, 9 k-points, spin-polarised) on 16 vCPUs (AMD EPYC), summing to 36 min.", "r²SCAN single point (40 atoms, 12 k-points): 20 s on 4 vCPUs (AMD EPYC).", "Together these used 20 vCPU-hours.", "Its runs, timed or not, include those on the perfect crystal, but not any shared ones behind its element's energy."]}}